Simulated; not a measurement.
{"formula": "V6CoRh5", "space_group": "Immm", "property": "electric field gradients and quadrupole couplings", "method": {"name": "r²SCAN", "program": "dft", "known_error": "In our tests on 74 crystals, none a known magnet or with a U, 83 quadrupole couplings lay typically 10% from the measured ones, but small ones can be far off, and in four salts with nearly degenerate d orbitals Fe's Mössbauer splittings were mostly 1.6 to 3 times too large."}, "notes": ["The gradients are for atoms at rest. Vzz is the tensor's principal value of largest size. A coupling is the size of eQVzz/h, for the isotope's tabulated quadrupole moment Q (Stone, IAEA, INDC(NDS)-0833, 2021). A site's number counts its element's sites in the structure's order.", "The gradients are those of the magnetic state, whose order, uneven filling of the orbitals or slight distortion can give a site a gradient or an asymmetry that the structure's symmetry forbids. Where it makes a site's atoms differ, the largest is given. An NQR line leaves out the hyperfine field of that order, which would split it.", "The remaining notes are on the crystal's structure and ground state.", "r²SCAN puts the magnetic metals Cr, Fe and Co too low in energy beside many of their compounds, so one that has been made can seem unstable, most of all where that element is among its competing phases.", "r²SCAN can give a metal moments that are too large, or that the real one lacks, and can choose the wrong order."], "caution": "Some of these results are doubtful; see the notes after them.", "structure": {"cell": {"a": 3.845, "b": 7.173, "c": 11.522}, "sites": [["V", "4g", 0, 0.2422, 0], ["V", "8l", 0, 0.2537, 0.3359], ["Co", "2b", 0, 0.5, 0.5], ["Rh", "2c", 0.5, 0.5, 0], ["Rh", "4i", 0, 0, 0.1643], ["Rh", "4j", 0.5, 0, 0.3323]], "relaxed_in": "r²SCAN", "starting_structure": "a calculated one from the Alexandria database"}, "values": {"sites": {"V1": {"Vzz_1e21_V_per_m2": 1.76, "asymmetry": 0.07, "Vzz_axis": "along b", "isotope": "51V", "quadrupole_coupling_size_MHz": 2.22, "highest_NQR_line_MHz": 0.475}, "V2": {"Vzz_1e21_V_per_m2": 0.75, "asymmetry": 0.16, "Vzz_axis": "at 37° to its shortest bond (to Co)", "isotope": "51V", "quadrupole_coupling_size_MHz": 0.941, "highest_NQR_line_MHz": 0.201}, "Co": {"Vzz_1e21_V_per_m2": 1.3, "asymmetry": 0.26, "isotope": "59Co", "quadrupole_coupling_size_MHz": 13.2, "highest_NQR_line_MHz": 2.81}, "Rh1": {"Vzz_1e21_V_per_m2": 4.27, "asymmetry": 0.21}, "Rh2": {"Vzz_1e21_V_per_m2": 4.31, "asymmetry": 0.03}, "Rh3": {"Vzz_1e21_V_per_m2": 4.76, "asymmetry": 0.06}}}, "ground_state": {"method": "r²SCAN", "program": "dft", "energy_above_hull_meV_per_atom": 54, "magnetic_order": "ferrimagnetic", "kind_of_order_is_decided_in_this_method": false}, "notes_on_the_results": {"notes": ["By Löwdin's projections, V1's d orbitals hold 3.88 electrons, and dxy + dx²−y² − (dxz + dyz)/2 − dz² is +0.20, with z along the axis of Vzz; V2's d orbitals hold 3.86 electrons, and dxy + dx²−y² − (dxz + dyz)/2 − dz² is +0.10, with z along the axis of Vzz. These counts move charge from anions to cations, so they compare only between sites with like neighbours, and to about 0.03 electron. A positive imbalance makes Vzz more positive, but uneven p orbitals, which aren't counted, often outweigh it.", "At Co, Rh1, Rh2 and Rh3, a coarser mesh of k-points may change the gradient by up to a quarter, or by 0.04 × 10²¹ V/m² where it is small.", "The remaining notes are on the crystal's structure and ground state.", "The magnetic order is undecided, since the lowest states are too close to rank with confidence."]}, "run_times": {"this_property": ["r²SCAN single point with electric field gradients, 2 runs (12 atoms, spin-polarised): 49 s (540 k-points) and 96 s (1,152 k-points) on 16 vCPUs (AMD EPYC).", "r²SCAN single point (12 atoms, 720 k-points, spin-polarised): 68 s on 16 vCPUs (AMD EPYC).", "Together these used 57 vCPU-minutes."]}}